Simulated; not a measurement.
{"formula": "Zr4VRu5", "space_group": "P4/mmm", "property": "relaxed structure and formation energy", "method": {"name": "r²SCAN", "program": "dft", "known_error": "On magnetic metals in our tests, it missed measured formation enthalpies by 0.08 eV per atom and volumes by 2% on average. Its competing phases and elements may have used any of our builds. Put on one zero, their energies agreed within 0.13 meV per atom in nine of ten, but about one magnetic run in fifty ended in another state."}, "notes": ["A learned potential took the relaxation's first steps, and DFT finished it. No distortion of lower symmetry was looked for, except any that an order of spins or orbitals brings, so the crystal may be unstable against one.", "The hull is built from a list of measured and predicted phases of these elements, in the same method. Most of those were relaxed by a learned potential and then loosely by DFT, which in a few left the potential's cell as it was.", "In our tests the cohesive energies of 22 transition metals missed by 0.4 eV per atom on average, and a compound carries its elements' errors in proportion.", "The states at the Fermi level are averaged over about 0.1 eV.", "A label such as Zr1 counts that element's sites, in the structure's order.", "The formation energy is relative to ω-Zr (lower in r²SCAN than its usual form), bcc V and hcp Ru.", "Our list of phases has no other structure of this formula, so none was compared.", "r²SCAN can give a metal moments that are too large, or that the real one lacks, and can choose the wrong order."], "structure": {"cell": {"a": 3.223, "c": 15.943}, "sites": [["Zr", "2g", 0, 0, 0.1906], ["Zr", "2g", 0, 0, 0.3969], ["V", "1a", 0, 0, 0], ["Ru", "1d", 0.5, 0.5, 0.5], ["Ru", "2h", 0.5, 0.5, 0.0888], ["Ru", "2h", 0.5, 0.5, 0.2943]], "relaxed_in": "r²SCAN", "before_relaxation": {"source": "a guess, made by putting other elements into a known structure and scaling its cell", "space_group": "P4/mmm", "cell": {"a": 3.22, "c": 16.048}, "sites": [["Zr", "2g", 0, 0, 0.1981], ["Zr", "2g", 0, 0, 0.3992], ["V", "1a", 0, 0, 0], ["Ru", "1d", 0.5, 0.5, 0.5], ["Ru", "2h", 0.5, 0.5, 0.0958], ["Ru", "2h", 0.5, 0.5, 0.2982]]}}, "values": {"formation_energy_eV_per_atom": -0.589, "energy_above_hull_meV_per_atom": 53, "cohesive_energy_eV_per_atom": 6.48, "band_gap_eV": 0.0, "states_at_fermi_level_per_eV_per_atom": 0.37, "unenhanced_sommerfeld_coefficient_mJ_per_K2_per_mol_of_atoms": 0.86, "density_g_per_cm3": 9.24, "volume_Å3_per_atom": 16.56, "magnetic_order": "antiferromagnetic", "kind_of_order_is_decided_in_this_method": true, "net_moment_μB_per_formula_unit": 0.0, "dimensions_of_bonding": 3, "is_polar": false, "nearest_neighbours_Å": {"V–Ru": 2.68, "Zr–Ru": 2.8}, "neighbours": {"Zr1": "8 Ru (4 at 2.80 and 4 at 2.82 Å), 1 V at 3.04 Å and 5 Zr (4 at 3.22 and 1 at 3.29 Å)", "Zr2": "8 Ru at 2.81 Å and 6 Zr (4 at 3.22 and 2 at 3.29 Å)", "V": "8 Ru at 2.68 Å, 2 Zr at 3.04 Å and 4 V at 3.22 Å", "Ru1": "8 Zr at 2.81 Å and 6 Ru (4 at 3.22 and 2 at 3.28 Å)", "Ru2": "4 V at 2.68 Å, 4 Zr at 2.80 Å and 6 Ru (1 at 2.83, 4 at 3.22 and 1 at 3.28 Å)", "Ru3": "8 Zr (4 at 2.81 and 4 at 2.82 Å) and 6 Ru (4 at 3.22 and 2 at 3.28 Å)"}, "lowest_mixture_of_other_formulas": [{"formula": "ZrRu", "space_group": "Pm-3m", "share_of_atoms": 0.8, "formation_energy_eV_per_atom": -0.72, "structure_is_from": "the Materials Project"}, {"formula": "V5Ru3", "space_group": "Cmmm", "share_of_atoms": 0.1, "formation_energy_eV_per_atom": -0.367, "structure_is_from": "Alexandria"}, {"formula": "V3Ru5", "space_group": "Pbam", "share_of_atoms": 0.1, "formation_energy_eV_per_atom": -0.29, "structure_is_by_analogy": true}], "energy_above_that_mixture_meV_per_atom": 53}, "run_times": {"relaxation_and_ground_state": ["The learned potential PET-OMat, first guess at the structure, which DFT may not use (10 atoms): 9 s on 4 vCPUs (AMD EPYC).", "r²SCAN single point, 4 runs (10 atoms): from 10 s (288 k-points, light settings) to 45 s (512 k-points, spin-polarised) on 4 vCPUs (AMD EPYC), summing to 84 s.", "r²SCAN single point, 8 runs (spin-polarised): from 12 s (20 atoms, 144 k-points, light settings) to 48 s (40 atoms, 72 k-points, light settings) on 16 vCPUs (AMD EPYC), summing to 3.1 min.", "r²SCAN relaxation, 4 runs (spin-polarised): from 13 s (10 atoms, 256 k-points, 5 steps) to 58 s (20 atoms, 256 k-points, 4 steps) on 16 vCPUs (AMD EPYC), summing to 2.1 min.", "r²SCAN single point with band energies (20 atoms, 256 k-points, bands at 147 k-points, spin-polarised): 80 s on 16 vCPUs (AMD EPYC).", "Together these used 1.8 vCPU-hours."]}}